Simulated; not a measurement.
{"formula": "Sr2InAl", "space_group": "P4/mmm", "property": "plasma frequency and Fermi velocity", "method": {"name": "r²SCAN", "program": "The DFT code and BoltzTraP2 26.3.1", "known_error": "In our tests on 28 metals, its plasma frequencies missed the measured ones by 13% in the median and were mostly too high, most of all in the magnets Fe and FeSn, at 1.7 and 2.6 times the measured."}, "notes": ["BoltzTraP2 interpolated the bands from 164 irreducible k-points. The sums over the Fermi surface are at 300 K, without spin–orbit coupling. The plasma frequency is Drude's, unscreened. All electrons are taken to have one mean free path λ, which isn't calculated. Correlations that make electrons heavier are left out."], "structure": {"cell": {"a": 3.996, "c": 8.048}, "sites": [["Sr", "2g", 0, 0, 0.2568], ["In", "1c", 0.5, 0.5, 0], ["Al", "1d", 0.5, 0.5, 0.5]], "relaxed_in": "r²SCAN", "starting_structure": "a calculated one from the Alexandria database"}, "values": {"plasma_frequency_eV": 5.25, "rms_fermi_velocity_1e5_m_per_s": 7.98, "resistivity_times_mean_free_path_1e-16_ohm_m2": 15.1, "lowest_plasma_frequency_eV": 5.13, "highest_plasma_frequency_eV": 5.31, "resistivity_times_mean_free_path_along_best_axis_1e-16_ohm_m2": 14.3, "resistivity_times_mean_free_path_along_worst_axis_1e-16_ohm_m2": 17.0}, "ground_state": {"method": "r²SCAN", "program": "dft", "energy_above_hull_meV_per_atom": 102, "magnetic_order": "none"}, "notes_on_the_results": {"notes": ["The plasma frequency is 5.31 eV in the ab plane and 5.13 along c, with a root mean square of 5.25. On their own k-mesh, these sums have 0.53 states per eV and atom at the Fermi level.", "The resistivity times λ is 14.3 × 10⁻¹⁶ Ω m² in the ab plane and 17.0 along c, with a harmonic mean of 15.1."]}, "run_times": {"this_property": ["r²SCAN single point with band energies, 3 runs (4 atoms, 384 k-points): from 10 s (bands at 65 k-points) to 14 s (bands at 320 k-points) on 4 vCPUs (Intel Xeon), summing to 37 s.", "BoltzTraP2, band interpolation and Boltzmann transport, 2 runs (4 atoms, 6 bands): 17 s (65 irreducible k-points) and 22 s (164 irreducible k-points) on 4 vCPUs (AMD EPYC).", "Together these used 5.1 vCPU-minutes."]}}